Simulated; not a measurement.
{"formula": "U2Rh3Si5", "space_group": "Ibam", "property": "plasma frequency and Fermi velocity", "method": {"name": "r²SCAN", "program": "The DFT code and BoltzTraP2 26.3.1", "known_error": "In our tests on 28 metals, its plasma frequencies missed the measured ones by 13% in the median and were mostly too high, most of all in the magnets Fe and FeSn, at 1.7 and 2.6 times the measured."}, "notes": ["BoltzTraP2 interpolated the bands from 832 irreducible k-points. The sums over the Fermi surface are at 300 K, without spin–orbit coupling. The plasma frequency is Drude's, unscreened. All electrons are taken to have one mean free path λ, which isn't calculated. Correlations that make electrons heavier are left out.", "In reality an actinide's 5f bands are much changed by spin–orbit coupling and by correlation, which are left out, so these figures are only a rough guide wherever those bands reach the Fermi level.", "These are the figures of the magnetic order that is given, and can change much with that order.", "The remaining notes are on the crystal's structure and ground state.", "A partly filled 5f shell has several states in r²SCAN, and a calculation can end in one that is up to 0.1 eV per atom above the lowest, with another gap and another ranking of the magnetic orders. In our tests, r²SCAN's volumes for metals with moments on uranium ran from 4% too small to 7% too large.", "DFT can miss strong correlation in the 5f bands of uranium, so the real states at the Fermi level may be quite different.", "r²SCAN can give a metal moments that are too large, or that the real one lacks, and can choose the wrong order."], "caution": "The crystal's structure or ground state is in some doubt; see the notes after the results.", "values": {"plasma_frequency_eV": 1.7, "rms_fermi_velocity_1e5_m_per_s": 1.75, "resistivity_times_mean_free_path_1e-16_ohm_m2": 33.1, "lowest_plasma_frequency_eV": 1.39, "highest_plasma_frequency_eV": 1.91, "resistivity_times_mean_free_path_along_best_axis_1e-16_ohm_m2": 28.1, "resistivity_times_mean_free_path_along_worst_axis_1e-16_ohm_m2": 47.2}, "structure": {"cell": {"a": 9.854, "b": 11.637, "c": 5.783}, "sites": [["U", "8j", 0.2286, 0.3678, 0], ["Rh", "4a", 0, 0, 0.25], ["Rh", "8j", 0.1069, 0.6415, 0], ["Si", "4b", 0.5, 0, 0.25], ["Si", "8g", 0, 0.2189, 0.25], ["Si", "8j", 0.1572, 0.1041, 0]], "relaxed_in": "r²SCAN", "starting_structure": "a calculated one from the Materials Project"}, "ground_state": {"method": "r²SCAN", "program": "dft", "energy_above_hull_meV_per_atom": 0, "magnetic_order": "antiferromagnetic"}, "notes_on_the_results": {"notes": ["The plasma frequency is 1.91 eV along c, 1.77 along b and 1.39 along a, with a root mean square of 1.70. On their own k-mesh, these sums have 0.60 states per eV and atom at the Fermi level.", "The resistivity times λ is 28.1 × 10⁻¹⁶ Ω m² along b, 29.5 along c and 47.2 along a, with a harmonic mean of 33.1.", "The remaining notes are on the crystal's structure and ground state.", "The crystal's relaxation began in space group C2/c with 20 atoms in the primitive cell, and ended within 0.03 Å of the higher symmetry of space group Ibam.", "The ground state's moments on uranium are the spins alone, without the orbital moments that spin–orbit coupling brings. The real moments on uranium, and their order, may be quite different, and in many such metals they vanish."]}, "run_times": {"this_property": ["r²SCAN single point with band energies, 8 runs (20 atoms, 288 k-points, spin-polarised): from 9.8 min (bands at 120 k-points) to 15 min (bands at 416 k-points) on 16 vCPUs (AMD EPYC), summing to 1.7 h.", "BoltzTraP2, band interpolation and Boltzmann transport, 4 runs (20 atoms): from 5 s (20 bands, 283 irreducible k-points) to 8 s (20 bands, 832 irreducible k-points) on 4 vCPUs, summing to 27 s.", "Together these used 27 vCPU-hours."]}}